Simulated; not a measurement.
{"material": "amorphous B₀.₉Si₀.₁O₁.₅₅ on GaN", "family": "amorphous insulators on GaN and silicon carbide", "design": {"channel": "GaN", "host": "B", "guest": "Si", "share": 0.1, "nitrogen": 0}, "what": "one periodic stack of amorphous B₀.₉Si₀.₁O₁.₅₅ and GaN(0001), with two interfaces", "formula": "Ga120B48H18N120O91Si5", "method": "Quenched from the melt with the learned potential PET-MAD, and partly relaxed in r²SCAN with the channel's inner planes held. The barriers use this stack's line-up, HSE06 edges for the channel, and dielectric-dependent PBE0 edges for the vibrating glass. The channel is two mirrored halves, whose backs are capped with hydrogen and face each other across a gap.", "check_against_measurements": {"summary": "Barriers for holes were compared with 18 photoemission values from three groups, mostly of simple oxides on GaN. A change of insulator within one group's values was 0.63 eV off, against 1.03 eV for predicting no change, but among the metal oxides alone it was hardly better than predicting no change. Barriers for electrons failed the same check (1.6 eV off, no better than no change), and oxynitrides, the interface's own dipole and the other properties are unchecked.", "properties": {"barrier for holes": {"bar": "missed, with an error in a change of 0.63 eV, where 0.5 was allowed and predicting no change gives 1.03", "least_change_taken_as_resolved": "0.65 eV"}}, "failed": {"barrier for electrons": "an error in a change of 1.63 eV, against a bar of 0.50 and 1.60 for predicting no change"}}, "known_limit": "Against 12 measured cases on GaN and SiC, ten of this method's conduction edges were within about 0.8 eV, as often high as low. MgO's was about 3 eV too low, and that of an oxide of Al and Ti 1.5 eV too high. So a change in the barrier for electrons between insulators was no better than predicting none.", "caveats": ["By our own rule, a cell is partly crystallised if its cations' strongest Bragg peak is over half a perfect crystal's. Glassy ones have 0.15 to 0.4 of it, and some lie between.", "The hybrid's gaps of these glasses can miss those of real films by about 2 eV either way. Silica's is 9.9 eV against a measured 8.9 (Afanas'ev and Stesmans, 2000), and MgO's barriers on GaN are 2.3 eV for holes and 0.1 for electrons, against a measured 1.2 and 2.8 (Supardan and colleagues, 2019)."], "quench_ps": 13.8, "partly_crystallised": false, "strongest_bragg_peak_of_the_cations": 0.181, "barriers_ev": {"electrons": 5.183, "holes": 2.315}, "r2scan_gap_at_one_k_point_ev": 1.309, "largest_force_left_ev_angstrom": 0.121, "structure_from_learned_potential": {"lattice_angstrom": [[9.567, 5.524, 0.0], [-9.567, 5.524, 0.0], [0.0, 0.0, 49.479]], "sites_fractional": [["Ga", 0.0008, 0.5023, 0.5676], ["Ga", 0.164, 0.8363, 0.5663], ["Ga", 0.9915, 0.9992, 0.5676], ["Ga", 0.1687, 0.3284, 0.5687], ["Ga", 0.3322, 0.6626, 0.5678], ["Ga", 0.3261, 0.1657, 0.5669], ["Ga", 0.5012, 0.4974, 0.5692], ["Ga", 0.6631, 0.8313, 0.5596], ["Ga", 0.4944, 0.9975, 0.5667], ["Ga", 0.6609, 0.3211, 0.5681], ["Ga", 0.8288, 0.6632, 0.5677], ["Ga", 0.8314, 0.1647, 0.5642], ["N", 0.1678, 0.6674, 0.5541], ["N", 0.33, 0.0011, 0.5536], ["N", 0.1577, 0.1603, 0.5533], ["N", 0.3348, 0.4962, 0.555], ["N", 0.4958, 0.8316, 0.5539], ["N", 0.5008, 0.3304, 0.5548], ["N", 0.6638, 0.6647, 0.5536], ["N", 0.8284, 0.9982, 0.5519], ["N", 0.6635, 0.1617, 0.553], ["N", 0.8288, 0.493, 0.5554], ["N", 0.993, 0.8318, 0.5549], ["N", 0.0029, 0.3348, 0.5554], ["Ga", 0.1671, 0.6668, 0.5148], ["Ga", 0.3326, 0.0007, 0.5145], ["Ga", 0.1657, 0.1661, 0.5146], ["Ga", 0.3338, 0.499, 0.5154], ["Ga", 0.4975, 0.8332, 0.5138], ["Ga", 0.5003, 0.3328, 0.5152], ["Ga", 0.6661, 0.6642, 0.5139], ["Ga", 0.8346, 0.0009, 0.5129], ["Ga", 0.6658, 0.1664, 0.5141], ["Ga", 0.8326, 0.4984, 0.5153], ["Ga", 0.999, 0.8335, 0.5151], ["Ga", 0.0021, 0.3347, 0.5151], ["N", 0.0, 0.5, 0.5016], ["N", 0.1667, 0.8333, 0.5016], ["N", 0.0, 0.0, 0.5016], ["N", 0.1667, 0.3333, 0.5016], ["N", 0.3333, 0.6667, 0.5016], ["N", 0.3333, 0.1667, 0.5016], ["N", 0.5, 0.5, 0.5016], ["N", 0.6667, 0.8333, 0.5016], ["N", 0.5, 0.0, 0.5016], ["N", 0.6667, 0.3333, 0.5016], ["N", 0.8333, 0.6667, 0.5016], ["N", 0.8333, 0.1667, 0.5016], ["Ga", 0.0, 0.5, 0.4621], ["Ga", 0.1667, 0.8333, 0.4621], ["Ga", 0.0, 0.0, 0.4621], ["Ga", 0.1667, 0.3333, 0.4621], ["Ga", 0.3333, 0.6667, 0.4621], ["Ga", 0.3333, 0.1667, 0.4621], ["Ga", 0.5, 0.5, 0.4621], ["Ga", 0.6667, 0.8333, 0.4621], ["Ga", 0.5, 0.0, 0.4621], ["Ga", 0.6667, 0.3333, 0.4621], ["Ga", 0.8333, 0.6667, 0.4621], ["Ga", 0.8333, 0.1667, 0.4621], ["N", 0.1667, 0.6667, 0.4491], ["N", 0.3333, 1.0, 0.4491], ["N", 0.1667, 0.1667, 0.4491], ["N", 0.3333, 0.5, 0.4491], ["N", 0.5, 0.8333, 0.4491], ["N", 0.5, 0.3333, 0.4491], ["N", 0.6667, 0.6667, 0.4491], ["N", 0.8333, 1.0, 0.4491], ["N", 0.6667, 0.1667, 0.4491], ["N", 0.8333, 0.5, 0.4491], ["N", 0.0, 0.8333, 0.4491], ["N", 1.0, 0.3333, 0.4491], ["Ga", 0.1667, 0.6667, 0.4096], ["Ga", 0.3333, 1.0, 0.4096], ["Ga", 0.1667, 0.1667, 0.4096], ["Ga", 0.3333, 0.5, 0.4096], ["Ga", 0.5, 0.8333, 0.4096], ["Ga", 0.5, 0.3333, 0.4096], ["Ga", 0.6667, 0.6667, 0.4096], ["Ga", 0.8333, 1.0, 0.4096], ["Ga", 0.6667, 0.1667, 0.4096], ["Ga", 0.8333, 0.5, 0.4096], ["Ga", 0.0, 0.8333, 0.4096], ["Ga", 1.0, 0.3333, 0.4096], ["N", 0.0, 0.5, 0.3967], ["N", 0.1667, 0.8333, 0.3967], ["N", 0.0, 0.0, 0.3967], ["N", 0.1667, 0.3333, 0.3967], ["N", 0.3333, 0.6667, 0.3967], ["N", 0.3333, 0.1667, 0.3967], ["N", 0.5, 0.5, 0.3967], ["N", 0.6667, 0.8333, 0.3967], ["N", 0.5, 0.0, 0.3967], ["N", 0.6667, 0.3333, 0.3967], ["N", 0.8333, 0.6667, 0.3967], ["N", 0.8333, 0.1667, 0.3967], ["Ga", 0.0, 0.5, 0.3571], ["Ga", 0.1667, 0.8333, 0.3571], ["Ga", 0.0, 0.0, 0.3571], ["Ga", 0.1667, 0.3333, 0.3571], ["Ga", 0.3333, 0.6667, 0.3571], ["Ga", 0.3333, 0.1667, 0.3571], ["Ga", 0.5, 0.5, 0.3571], ["Ga", 0.6667, 0.8333, 0.3571], ["Ga", 0.5, 0.0, 0.3571], ["Ga", 0.6667, 0.3333, 0.3571], ["Ga", 0.8333, 0.6667, 0.3571], ["Ga", 0.8333, 0.1667, 0.3571], ["N", 0.1667, 0.6667, 0.3442], ["N", 0.3333, 1.0, 0.3442], ["N", 0.1667, 0.1667, 0.3442], ["N", 0.3333, 0.5, 0.3442], ["N", 0.5, 0.8333, 0.3442], ["N", 0.5, 0.3333, 0.3442], ["N", 0.6667, 0.6667, 0.3442], ["N", 0.8333, 1.0, 0.3442], ["N", 0.6667, 0.1667, 0.3442], ["N", 0.8333, 0.5, 0.3442], ["N", 0.0, 0.8333, 0.3442], ["N", 1.0, 0.3333, 0.3442], ["H", 0.3333, 1.0, 0.3235], ["H", 0.1667, 0.1667, 0.3235], ["H", 0.3333, 0.5, 0.3235], ["H", 0.5, 0.8333, 0.3235], ["H", 0.6667, 0.6667, 0.3235], ["H", 0.6667, 0.1667, 0.3235], ["H", 0.8333, 0.5, 0.3235], ["H", 0.0, 0.8333, 0.3235], ["H", 1.0, 0.3333, 0.3235], ["Ga", 0.9991, 0.4995, 0.0004], ["Ga", 0.1685, 0.8324, 0.0006], ["Ga", 0.9935, 0.9936, 0.0015], ["Ga", 0.1683, 0.3304, 0.001], ["Ga", 0.3266, 0.6617, 0.0002], ["Ga", 0.3323, 0.1634, 0.0007], ["Ga", 0.4987, 0.4957, 0.0009], ["Ga", 0.6586, 0.8258, 0.9997], ["Ga", 0.4977, 0.0027, 0.0008], ["Ga", 0.654, 0.3192, 0.9951], ["Ga", 0.8289, 0.6582, 0.0058], ["Ga", 0.8296, 0.164, 0.002], ["N", 0.1635, 0.6654, 0.0141], ["N", 0.3297, 0.9988, 0.0143], ["N", 0.1602, 0.161, 0.0128], ["N", 0.3306, 0.4951, 0.0134], ["N", 0.4946, 0.8316, 0.012], ["N", 0.499, 0.3304, 0.0128], ["N", 0.6656, 0.6643, 0.0139], ["N", 0.8258, 0.993, 0.0132], ["N", 0.6702, 0.1693, 0.0139], ["N", 0.8274, 0.4907, 0.0122], ["N", 0.9965, 0.8289, 0.0124], ["N", 0.0011, 0.3301, 0.012], ["Ga", 0.1666, 0.6668, 0.0528], ["Ga", 0.3332, 0.0002, 0.0529], ["Ga", 0.1667, 0.1665, 0.0527], ["Ga", 0.333, 0.4995, 0.0528], ["Ga", 0.499, 0.8336, 0.0521], ["Ga", 0.5011, 0.3329, 0.052], ["Ga", 0.6656, 0.6666, 0.0534], ["Ga", 0.8318, 0.9988, 0.0527], ["Ga", 0.6671, 0.1681, 0.0527], ["Ga", 0.8319, 0.4962, 0.0523], ["Ga", 0.0011, 0.8337, 0.0531], ["Ga", 0.0005, 0.3331, 0.0525], ["N", 0.0, 0.5, 0.0654], ["N", 0.1667, 0.8333, 0.0654], ["N", 0.0, 0.0, 0.0654], ["N", 0.1667, 0.3333, 0.0654], ["N", 0.3333, 0.6667, 0.0654], ["N", 0.3333, 0.1667, 0.0654], ["N", 0.5, 0.5, 0.0654], ["N", 0.6667, 0.8333, 0.0654], ["N", 0.5, 0.0, 0.0654], ["N", 0.6667, 0.3333, 0.0654], ["N", 0.8333, 0.6667, 0.0654], ["N", 0.8333, 0.1667, 0.0654], ["Ga", 0.0, 0.5, 0.105], ["Ga", 0.1667, 0.8333, 0.105], ["Ga", 0.0, 0.0, 0.105], ["Ga", 0.1667, 0.3333, 0.105], ["Ga", 0.3333, 0.6667, 0.105], ["Ga", 0.3333, 0.1667, 0.105], ["Ga", 0.5, 0.5, 0.105], ["Ga", 0.6667, 0.8333, 0.105], ["Ga", 0.5, 0.0, 0.105], ["Ga", 0.6667, 0.3333, 0.105], ["Ga", 0.8333, 0.6667, 0.105], ["Ga", 0.8333, 0.1667, 0.105], ["N", 0.1667, 0.6667, 0.1179], ["N", 0.3333, 1.0, 0.1179], ["N", 0.1667, 0.1667, 0.1179], ["N", 0.3333, 0.5, 0.1179], ["N", 0.5, 0.8333, 0.1179], ["N", 0.5, 0.3333, 0.1179], ["N", 0.6667, 0.6667, 0.1179], ["N", 0.8333, 1.0, 0.1179], ["N", 0.6667, 0.1667, 0.1179], ["N", 0.8333, 0.5, 0.1179], ["N", 0.0, 0.8333, 0.1179], ["N", 1.0, 0.3333, 0.1179], ["Ga", 0.1667, 0.6667, 0.1575], ["Ga", 0.3333, 1.0, 0.1575], ["Ga", 0.1667, 0.1667, 0.1575], ["Ga", 0.3333, 0.5, 0.1575], ["Ga", 0.5, 0.8333, 0.1575], ["Ga", 0.5, 0.3333, 0.1575], ["Ga", 0.6667, 0.6667, 0.1575], ["Ga", 0.8333, 1.0, 0.1575], ["Ga", 0.6667, 0.1667, 0.1575], ["Ga", 0.8333, 0.5, 0.1575], ["Ga", 0.0, 0.8333, 0.1575], ["Ga", 1.0, 0.3333, 0.1575], ["N", 0.0, 0.5, 0.1704], ["N", 0.1667, 0.8333, 0.1704], ["N", 0.0, 0.0, 0.1704], ["N", 0.1667, 0.3333, 0.1704], ["N", 0.3333, 0.6667, 0.1704], ["N", 0.3333, 0.1667, 0.1704], ["N", 0.5, 0.5, 0.1704], ["N", 0.6667, 0.8333, 0.1704], ["N", 0.5, 0.0, 0.1704], ["N", 0.6667, 0.3333, 0.1704], ["N", 0.8333, 0.6667, 0.1704], ["N", 0.8333, 0.1667, 0.1704], ["Ga", 0.0, 0.5, 0.21], ["Ga", 0.1667, 0.8333, 0.21], ["Ga", 0.0, 0.0, 0.21], ["Ga", 0.1667, 0.3333, 0.21], ["Ga", 0.3333, 0.6667, 0.21], ["Ga", 0.3333, 0.1667, 0.21], ["Ga", 0.5, 0.5, 0.21], ["Ga", 0.6667, 0.8333, 0.21], ["Ga", 0.5, 0.0, 0.21], ["Ga", 0.6667, 0.3333, 0.21], ["Ga", 0.8333, 0.6667, 0.21], ["Ga", 0.8333, 0.1667, 0.21], ["N", 0.1667, 0.6667, 0.2229], ["N", 0.3333, 1.0, 0.2229], ["N", 0.1667, 0.1667, 0.2229], ["N", 0.3333, 0.5, 0.2229], ["N", 0.5, 0.8333, 0.2229], ["N", 0.5, 0.3333, 0.2229], ["N", 0.6667, 0.6667, 0.2229], ["N", 0.8333, 1.0, 0.2229], ["N", 0.6667, 0.1667, 0.2229], ["N", 0.8333, 0.5, 0.2229], ["N", 0.0, 0.8333, 0.2229], ["N", 1.0, 0.3333, 0.2229], ["H", 0.3333, 1.0, 0.2435], ["H", 0.1667, 0.1667, 0.2435], ["H", 0.3333, 0.5, 0.2435], ["H", 0.5, 0.8333, 0.2435], ["H", 0.6667, 0.6667, 0.2435], ["H", 0.6667, 0.1667, 0.2435], ["H", 0.8333, 0.5, 0.2435], ["H", 0.0, 0.8333, 0.2435], ["H", 1.0, 0.3333, 0.2435], ["O", 0.0313, 0.8186, 0.6772], ["B", 0.6295, 0.9873, 0.8344], ["B", 0.4338, 0.8831, 0.9112], ["B", 0.5762, 0.6473, 0.8607], ["O", 0.8016, 0.0734, 0.7412], ["O", 0.1611, 0.6993, 0.929], ["O", 0.3405, 0.8886, 0.8414], ["O", 0.4377, 0.1589, 0.687], ["B", 0.1145, 0.1442, 0.8258], ["B", 0.8743, 0.0673, 0.6155], ["O", 0.8035, 0.1303, 0.6019], ["O", 0.194, 0.8577, 0.9647], ["O", 0.0125, 0.1553, 0.7654], ["O", 0.161, 0.8387, 0.6032], ["O", 0.5062, 0.1077, 0.8616], ["B", 0.2419, 0.2393, 0.6163], ["O", 0.7325, 0.4715, 0.7816], ["O", 0.6168, 0.6691, 0.7145], ["O", 0.9599, 0.9985, 0.9629], ["O", 0.5809, 0.7076, 0.6692], ["O", 0.0481, 0.5903, 0.605], ["O", 0.9187, 0.8304, 0.8511], ["O", 0.546, 0.5004, 0.6046], ["O", 0.6774, 0.1257, 0.8299], ["B", 0.6698, 0.7277, 0.6899], ["O", 0.0204, 0.2189, 0.72], ["B", 0.1244, 0.7854, 0.9425], ["O", 0.5562, 0.6361, 0.9232], ["O", 0.4746, 0.637, 0.8783], ["B", 0.561, 0.6628, 0.9534], ["O", 0.5202, 0.0467, 0.7163], ["O", 0.1407, 0.4512, 0.9258], ["B", 0.9861, 0.634, 0.7571], ["O", 0.9849, 0.0995, 0.8384], ["B", 0.5152, 0.1093, 0.6173], ["O", 0.356, 0.6135, 0.6502], ["B", 0.2357, 0.2015, 0.9479], ["O", 0.0466, 0.0229, 0.8878], ["O", 0.6428, 0.5937, 0.7571], ["O", 0.835, 0.1369, 0.9628], ["O", 0.3842, 0.9083, 0.8891], ["Si", 0.8416, 0.6742, 0.8634], ["O", 0.813, 0.8103, 0.6864], ["O", 0.4388, 0.1882, 0.7346], ["O", 0.8575, 0.172, 0.6841], ["O", 0.2372, 0.7222, 0.6343], ["B", 0.133, 0.9541, 0.6728], ["B", 0.9437, 0.1466, 0.7421], ["O", 0.176, 0.2901, 0.9534], ["O", 0.8001, 0.6311, 0.6036], ["O", 0.0086, 0.7896, 0.9344], ["B", 0.6406, 0.5657, 0.9206], ["O", 0.4686, 0.9914, 0.6031], ["O", 0.2483, 0.7952, 0.7988], ["O", 0.375, 0.9176, 0.7529], ["O", 0.3665, 0.3435, 0.7196], ["B", 0.358, 0.4539, 0.71], ["Si", 0.1562, 0.5733, 0.9466], ["B", 0.7927, 0.4294, 0.8355], ["O", 0.4776, 0.1272, 0.642], ["O", 0.9347, 0.0049, 0.6025], ["O", 0.6688, 0.3928, 0.9612], ["O", 0.9081, 0.5207, 0.6454], ["B", 0.2785, 0.5314, 0.7512], ["B", 0.4642, 0.1322, 0.7124], ["O", 0.1754, 0.304, 0.6049], ["B", 0.3887, 0.0859, 0.6633], ["B", 0.8934, 0.0639, 0.96], ["B", 0.3223, 0.6663, 0.6288], ["B", 0.6692, 0.7026, 0.74], ["B", 0.6013, 0.3404, 0.9373], ["O", 0.3143, 0.1881, 0.6026], ["O", 0.5748, 0.6781, 0.8346], ["O", 0.8711, 0.0716, 0.6429], ["B", 0.8013, 0.5392, 0.6554], ["O", 0.8476, 0.4034, 0.8128], ["O", 0.3899, 0.7196, 0.8211], ["O", 0.3919, 0.4871, 0.6836], ["O", 0.098, 0.2655, 0.6749], ["O", 0.524, 0.1113, 0.9711], ["O", 0.2022, 0.1275, 0.9243], ["B", 0.5127, 0.0925, 0.9436], ["O", 0.1705, 0.0685, 0.8378], ["O", 0.4722, 0.9628, 0.9344], ["O", 0.5665, 0.8925, 0.7418], ["O", 0.6912, 0.3293, 0.8505], ["O", 0.6809, 0.6294, 0.8721], ["O", 0.2355, 0.2185, 0.6438], ["B", 0.8913, 0.7482, 0.6816], ["B", 0.36, 0.2507, 0.7382], ["B", 0.1066, 0.1248, 0.9065], ["O", 0.1082, 0.0604, 0.679], ["O", 0.849, 0.5685, 0.8425], ["O", 0.0132, 0.5046, 0.9642], ["B", 0.1494, 0.1842, 0.6653], ["O", 0.4503, 0.7662, 0.9151], ["O", 0.1156, 0.7376, 0.7515], ["B", 0.7047, 0.9368, 0.7439], ["O", 0.6337, 0.7934, 0.9629], ["Si", 0.2604, 0.7734, 0.767], ["O", 0.2969, 0.6523, 0.7615], ["O", 0.1761, 0.2421, 0.8067], ["B", 0.6215, 0.1846, 0.8471], ["O", 0.0697, 0.2267, 0.9094], ["O", 0.5496, 0.2074, 0.928], ["O", 0.822, 0.6037, 0.6799], ["O", 0.5033, 0.5388, 0.9655], ["O", 0.5792, 0.4274, 0.9197], ["O", 0.7629, 0.2116, 0.6444], ["O", 0.9225, 0.6796, 0.8913], ["O", 0.742, 0.8372, 0.7488], ["O", 0.6811, 0.5015, 0.6416], ["B", 0.9896, 0.2149, 0.6932], ["B", 0.1273, 0.3257, 0.9293], ["B", 0.328, 0.8042, 0.821], ["O", 0.8805, 0.3697, 0.6072], ["B", 0.6734, 0.5453, 0.6158], ["O", 0.6401, 0.2326, 0.606], ["B", 0.1548, 0.7289, 0.6151], ["O", 0.6293, 0.8969, 0.8152], ["O", 0.7733, 0.6574, 0.9277], ["O", 0.2557, 0.9748, 0.6622], ["B", 0.4458, 0.9554, 0.8627], ["B", 0.7688, 0.2367, 0.6166], ["O", 0.3169, 0.5317, 0.725], ["O", 0.5619, 0.9252, 0.8582], ["Si", 0.174, 0.2582, 0.7744], ["O", 0.9661, 0.5235, 0.7732], ["B", 0.8289, 0.1518, 0.6571], ["B", 0.7469, 0.5663, 0.7623], ["B", 0.4903, 0.6843, 0.9038], ["B", 0.442, 0.6025, 0.6678], ["B", 0.8485, 0.4624, 0.789], ["B", 0.9045, 0.7076, 0.9171], ["O", 0.3231, 0.1969, 0.9653], ["O", 0.278, 0.2125, 0.7607], ["O", 0.8718, 0.6417, 0.7486], ["O", 0.2241, 0.418, 0.7676], ["B", 0.9399, 0.4923, 0.6211], ["O", 0.2941, 0.623, 0.9647], ["Si", 0.0239, 0.9941, 0.8555], ["B", 0.5273, 0.7646, 0.824], ["B", 0.4888, 0.9555, 0.7372], ["O", 0.3641, 0.6589, 0.6035]]}, "structure_after_r2scan": {"lattice_angstrom": [[9.567, 5.524, 0.0], [-9.567, 5.524, 0.0], [0.0, 0.0, 49.479]], "sites_fractional": [["Ga", 0.0006, 0.501, 0.5687], ["Ga", 0.1677, 0.8389, 0.5666], ["Ga", 0.9957, 0.0023, 0.5678], ["Ga", 0.1721, 0.3307, 0.5684], ["Ga", 0.334, 0.6647, 0.568], ["Ga", 0.33, 0.1677, 0.5671], ["Ga", 0.5034, 0.499, 0.5688], ["Ga", 0.6638, 0.8324, 0.5602], ["Ga", 0.498, 0.0012, 0.5668], ["Ga", 0.6657, 0.3254, 0.5678], ["Ga", 0.8307, 0.6655, 0.5675], ["Ga", 0.8344, 0.1666, 0.564], ["N", 0.1674, 0.667, 0.5547], ["N", 0.3339, 0.0037, 0.5534], ["N", 0.1616, 0.1624, 0.5533], ["N", 0.3375, 0.4994, 0.5548], ["N", 0.4974, 0.8343, 0.5538], ["N", 0.5041, 0.3326, 0.5545], ["N", 0.666, 0.667, 0.5533], ["N", 0.8303, 0.999, 0.5523], ["N", 0.6674, 0.1645, 0.5529], ["N", 0.8324, 0.4963, 0.5553], ["N", 0.9963, 0.8343, 0.5552], ["N", 0.0057, 0.3365, 0.5551], ["Ga", 0.1668, 0.6665, 0.5152], ["Ga", 0.3333, 0.0012, 0.5146], ["Ga", 0.1662, 0.1663, 0.5147], ["Ga", 0.3341, 0.4995, 0.5155], ["Ga", 0.4978, 0.8335, 0.5141], ["Ga", 0.5007, 0.333, 0.5152], ["Ga", 0.6662, 0.6646, 0.514], ["Ga", 0.8346, 0.0009, 0.5132], ["Ga", 0.6661, 0.1666, 0.5141], ["Ga", 0.8332, 0.4988, 0.5154], ["Ga", 0.9996, 0.8339, 0.5153], ["Ga", 0.0027, 0.3354, 0.5152], ["N", 0.0, 0.5, 0.5016], ["N", 0.1667, 0.8333, 0.5016], ["N", 0.0, 0.0, 0.5016], ["N", 0.1667, 0.3333, 0.5016], ["N", 0.3333, 0.6667, 0.5016], ["N", 0.3333, 0.1667, 0.5016], ["N", 0.5, 0.5, 0.5016], ["N", 0.6667, 0.8333, 0.5016], ["N", 0.5, 0.0, 0.5016], ["N", 0.6667, 0.3333, 0.5016], ["N", 0.8333, 0.6667, 0.5016], ["N", 0.8333, 0.1667, 0.5016], ["Ga", 0.0, 0.5, 0.4621], ["Ga", 0.1667, 0.8333, 0.4621], ["Ga", 0.0, 0.0, 0.4621], ["Ga", 0.1667, 0.3333, 0.4621], ["Ga", 0.3333, 0.6667, 0.4621], ["Ga", 0.3333, 0.1667, 0.4621], ["Ga", 0.5, 0.5, 0.4621], ["Ga", 0.6667, 0.8333, 0.4621], ["Ga", 0.5, 0.0, 0.4621], ["Ga", 0.6667, 0.3333, 0.4621], ["Ga", 0.8333, 0.6667, 0.4621], ["Ga", 0.8333, 0.1667, 0.4621], ["N", 0.1667, 0.6667, 0.4491], ["N", 0.3333, 1.0, 0.4491], ["N", 0.1667, 0.1667, 0.4491], ["N", 0.3333, 0.5, 0.4491], ["N", 0.5, 0.8333, 0.4491], ["N", 0.5, 0.3333, 0.4491], ["N", 0.6667, 0.6667, 0.4491], ["N", 0.8333, 1.0, 0.4491], ["N", 0.6667, 0.1667, 0.4491], ["N", 0.8333, 0.5, 0.4491], ["N", 0.0, 0.8333, 0.4491], ["N", 1.0, 0.3333, 0.4491], ["Ga", 0.1667, 0.6667, 0.4096], ["Ga", 0.3333, 1.0, 0.4096], ["Ga", 0.1667, 0.1667, 0.4096], ["Ga", 0.3333, 0.5, 0.4096], ["Ga", 0.5, 0.8333, 0.4096], ["Ga", 0.5, 0.3333, 0.4096], ["Ga", 0.6667, 0.6667, 0.4096], ["Ga", 0.8333, 1.0, 0.4096], ["Ga", 0.6667, 0.1667, 0.4096], ["Ga", 0.8333, 0.5, 0.4096], ["Ga", 0.0, 0.8333, 0.4096], ["Ga", 1.0, 0.3333, 0.4096], ["N", 0.0, 0.5, 0.3967], ["N", 0.1667, 0.8333, 0.3967], ["N", 0.0, 0.0, 0.3967], ["N", 0.1667, 0.3333, 0.3967], ["N", 0.3333, 0.6667, 0.3967], ["N", 0.3333, 0.1667, 0.3967], ["N", 0.5, 0.5, 0.3967], ["N", 0.6667, 0.8333, 0.3967], ["N", 0.5, 0.0, 0.3967], ["N", 0.6667, 0.3333, 0.3967], ["N", 0.8333, 0.6667, 0.3967], ["N", 0.8333, 0.1667, 0.3967], ["Ga", 0.0, 0.5, 0.3571], ["Ga", 0.1667, 0.8333, 0.3571], ["Ga", 0.0, 0.0, 0.3571], ["Ga", 0.1667, 0.3333, 0.3571], ["Ga", 0.3333, 0.6667, 0.3571], ["Ga", 0.3333, 0.1667, 0.3571], ["Ga", 0.5, 0.5, 0.3571], ["Ga", 0.6667, 0.8333, 0.3571], ["Ga", 0.5, 0.0, 0.3571], ["Ga", 0.6667, 0.3333, 0.3571], ["Ga", 0.8333, 0.6667, 0.3571], ["Ga", 0.8333, 0.1667, 0.3571], ["N", 0.1667, 0.6667, 0.3442], ["N", 0.3333, 1.0, 0.3442], ["N", 0.1667, 0.1667, 0.3442], ["N", 0.3333, 0.5, 0.3442], ["N", 0.5, 0.8333, 0.3442], ["N", 0.5, 0.3333, 0.3442], ["N", 0.6667, 0.6667, 0.3442], ["N", 0.8333, 1.0, 0.3442], ["N", 0.6667, 0.1667, 0.3442], ["N", 0.8333, 0.5, 0.3442], ["N", 0.0, 0.8333, 0.3442], ["N", 1.0, 0.3333, 0.3442], ["H", 0.3333, 1.0, 0.3235], ["H", 0.1667, 0.1667, 0.3235], ["H", 0.3333, 0.5, 0.3235], ["H", 0.5, 0.8333, 0.3235], ["H", 0.6667, 0.6667, 0.3235], ["H", 0.6667, 0.1667, 0.3235], ["H", 0.8333, 0.5, 0.3235], ["H", 0.0, 0.8333, 0.3235], ["H", 1.0, 0.3333, 0.3235], ["Ga", 0.9999, 0.5034, 0.0006], ["Ga", 0.1722, 0.8358, 0.0004], ["Ga", 0.996, 0.9965, 0.0013], ["Ga", 0.171, 0.3342, 0.9992], ["Ga", 0.3277, 0.6638, 0.9997], ["Ga", 0.3352, 0.1689, 0.0005], ["Ga", 0.5009, 0.5001, 0.9998], ["Ga", 0.6621, 0.8296, 0.0003], ["Ga", 0.501, 0.0116, 0.0], ["Ga", 0.6557, 0.326, 0.9946], ["Ga", 0.8287, 0.658, 0.0045], ["Ga", 0.832, 0.1665, 0.002], ["N", 0.166, 0.6687, 0.0143], ["N", 0.3326, 0.0037, 0.0141], ["N", 0.1618, 0.1643, 0.0127], ["N", 0.3328, 0.498, 0.0131], ["N", 0.4962, 0.8367, 0.0112], ["N", 0.5012, 0.3356, 0.0128], ["N", 0.6675, 0.6666, 0.014], ["N", 0.8293, 0.9964, 0.0136], ["N", 0.6734, 0.1728, 0.0139], ["N", 0.8291, 0.4931, 0.0129], ["N", 0.9981, 0.8303, 0.0117], ["N", 0.0038, 0.3338, 0.0115], ["Ga", 0.1669, 0.6671, 0.0527], ["Ga", 0.3337, 0.0009, 0.0528], ["Ga", 0.1669, 0.1673, 0.0523], ["Ga", 0.3332, 0.4994, 0.0523], ["Ga", 0.4987, 0.8343, 0.0517], ["Ga", 0.5015, 0.334, 0.0518], ["Ga", 0.6659, 0.6663, 0.0532], ["Ga", 0.8323, 0.9994, 0.0528], ["Ga", 0.6675, 0.1686, 0.0525], ["Ga", 0.8319, 0.4969, 0.0523], ["Ga", 0.0008, 0.8333, 0.0526], ["Ga", 0.0013, 0.3338, 0.052], ["N", 0.0, 0.5, 0.0654], ["N", 0.1667, 0.8333, 0.0654], ["N", 0.0, 0.0, 0.0654], ["N", 0.1667, 0.3333, 0.0654], ["N", 0.3333, 0.6667, 0.0654], ["N", 0.3333, 0.1667, 0.0654], ["N", 0.5, 0.5, 0.0654], ["N", 0.6667, 0.8333, 0.0654], ["N", 0.5, 0.0, 0.0654], ["N", 0.6667, 0.3333, 0.0654], ["N", 0.8333, 0.6667, 0.0654], ["N", 0.8333, 0.1667, 0.0654], ["Ga", 0.0, 0.5, 0.105], ["Ga", 0.1667, 0.8333, 0.105], ["Ga", 0.0, 0.0, 0.105], ["Ga", 0.1667, 0.3333, 0.105], ["Ga", 0.3333, 0.6667, 0.105], ["Ga", 0.3333, 0.1667, 0.105], ["Ga", 0.5, 0.5, 0.105], ["Ga", 0.6667, 0.8333, 0.105], ["Ga", 0.5, 0.0, 0.105], ["Ga", 0.6667, 0.3333, 0.105], ["Ga", 0.8333, 0.6667, 0.105], ["Ga", 0.8333, 0.1667, 0.105], ["N", 0.1667, 0.6667, 0.1179], ["N", 0.3333, 1.0, 0.1179], ["N", 0.1667, 0.1667, 0.1179], ["N", 0.3333, 0.5, 0.1179], ["N", 0.5, 0.8333, 0.1179], ["N", 0.5, 0.3333, 0.1179], ["N", 0.6667, 0.6667, 0.1179], ["N", 0.8333, 1.0, 0.1179], ["N", 0.6667, 0.1667, 0.1179], ["N", 0.8333, 0.5, 0.1179], ["N", 0.0, 0.8333, 0.1179], ["N", 1.0, 0.3333, 0.1179], ["Ga", 0.1667, 0.6667, 0.1575], ["Ga", 0.3333, 1.0, 0.1575], ["Ga", 0.1667, 0.1667, 0.1575], ["Ga", 0.3333, 0.5, 0.1575], ["Ga", 0.5, 0.8333, 0.1575], ["Ga", 0.5, 0.3333, 0.1575], ["Ga", 0.6667, 0.6667, 0.1575], ["Ga", 0.8333, 1.0, 0.1575], ["Ga", 0.6667, 0.1667, 0.1575], ["Ga", 0.8333, 0.5, 0.1575], ["Ga", 0.0, 0.8333, 0.1575], ["Ga", 1.0, 0.3333, 0.1575], ["N", 0.0, 0.5, 0.1704], ["N", 0.1667, 0.8333, 0.1704], ["N", 0.0, 0.0, 0.1704], ["N", 0.1667, 0.3333, 0.1704], ["N", 0.3333, 0.6667, 0.1704], ["N", 0.3333, 0.1667, 0.1704], ["N", 0.5, 0.5, 0.1704], ["N", 0.6667, 0.8333, 0.1704], ["N", 0.5, 0.0, 0.1704], ["N", 0.6667, 0.3333, 0.1704], ["N", 0.8333, 0.6667, 0.1704], ["N", 0.8333, 0.1667, 0.1704], ["Ga", 0.0, 0.5, 0.21], ["Ga", 0.1667, 0.8333, 0.21], ["Ga", 0.0, 0.0, 0.21], ["Ga", 0.1667, 0.3333, 0.21], ["Ga", 0.3333, 0.6667, 0.21], ["Ga", 0.3333, 0.1667, 0.21], ["Ga", 0.5, 0.5, 0.21], ["Ga", 0.6667, 0.8333, 0.21], ["Ga", 0.5, 0.0, 0.21], ["Ga", 0.6667, 0.3333, 0.21], ["Ga", 0.8333, 0.6667, 0.21], ["Ga", 0.8333, 0.1667, 0.21], ["N", 0.1667, 0.6667, 0.2229], ["N", 0.3333, 1.0, 0.2229], ["N", 0.1667, 0.1667, 0.2229], ["N", 0.3333, 0.5, 0.2229], ["N", 0.5, 0.8333, 0.2229], ["N", 0.5, 0.3333, 0.2229], ["N", 0.6667, 0.6667, 0.2229], ["N", 0.8333, 1.0, 0.2229], ["N", 0.6667, 0.1667, 0.2229], ["N", 0.8333, 0.5, 0.2229], ["N", 0.0, 0.8333, 0.2229], ["N", 1.0, 0.3333, 0.2229], ["H", 0.3333, 1.0, 0.2435], ["H", 0.1667, 0.1667, 0.2435], ["H", 0.3333, 0.5, 0.2435], ["H", 0.5, 0.8333, 0.2435], ["H", 0.6667, 0.6667, 0.2435], ["H", 0.6667, 0.1667, 0.2435], ["H", 0.8333, 0.5, 0.2435], ["H", 0.0, 0.8333, 0.2435], ["H", 1.0, 0.3333, 0.2435], ["O", 0.0522, 0.8541, 0.6711], ["B", 0.6961, 0.0267, 0.8454], ["B", 0.4576, 0.9091, 0.9138], ["B", 0.5992, 0.6743, 0.8665], ["O", 0.8449, 0.1404, 0.7424], ["O", 0.1697, 0.7077, 0.9286], ["O", 0.4006, 0.9311, 0.8429], ["O", 0.4652, 0.1687, 0.6874], ["B", 0.1498, 0.1595, 0.8245], ["B", 0.9048, 0.0968, 0.6158], ["O", 0.8312, 0.1576, 0.6022], ["O", 0.2183, 0.8661, 0.9652], ["O", 0.0531, 0.2162, 0.7666], ["O", 0.1921, 0.8691, 0.6028], ["O", 0.5524, 0.1383, 0.8676], ["B", 0.265, 0.2615, 0.6163], ["O", 0.73, 0.5224, 0.7798], ["O", 0.6552, 0.7929, 0.7163], ["O", 0.9647, 0.0053, 0.9629], ["O", 0.6279, 0.7705, 0.6692], ["O", 0.0608, 0.6264, 0.6068], ["O", 0.9178, 0.8575, 0.8527], ["O", 0.5479, 0.5046, 0.6041], ["O", 0.7548, 0.1685, 0.8441], ["B", 0.712, 0.8066, 0.6913], ["O", 0.0655, 0.2768, 0.7209], ["B", 0.1489, 0.8053, 0.9419], ["O", 0.5844, 0.6635, 0.9234], ["O", 0.4922, 0.6686, 0.8811], ["B", 0.5831, 0.676, 0.9531], ["O", 0.5578, 0.0768, 0.7196], ["O", 0.1179, 0.4465, 0.9271], ["B", 0.0065, 0.6716, 0.7642], ["O", 0.0255, 0.1361, 0.8372], ["B", 0.544, 0.1307, 0.6174], ["O", 0.4029, 0.6654, 0.6502], ["B", 0.2421, 0.2221, 0.9485], ["O", 0.0656, 0.0497, 0.887], ["O", 0.6802, 0.6615, 0.751], ["O", 0.8328, 0.1356, 0.963], ["O", 0.406, 0.9246, 0.891], ["Si", 0.8597, 0.7044, 0.8653], ["O", 0.855, 0.8649, 0.6887], ["O", 0.4712, 0.2192, 0.734], ["O", 0.907, 0.2244, 0.6837], ["O", 0.2579, 0.7476, 0.6351], ["B", 0.1598, 0.9895, 0.6696], ["B", 0.9868, 0.2095, 0.7432], ["O", 0.1691, 0.2979, 0.9557], ["O", 0.8018, 0.6392, 0.6034], ["O", 0.0493, 0.8333, 0.9329], ["B", 0.6836, 0.6099, 0.9141], ["O", 0.4934, 0.0119, 0.6034], ["O", 0.3014, 0.8282, 0.8016], ["O", 0.3913, 0.947, 0.7532], ["O", 0.4198, 0.3828, 0.7157], ["B", 0.4063, 0.4965, 0.7102], ["Si", 0.1487, 0.5776, 0.9469], ["B", 0.7908, 0.4532, 0.8388], ["O", 0.5122, 0.1519, 0.6422], ["O", 0.9502, 0.0214, 0.6026], ["O", 0.6848, 0.4273, 0.9629], ["O", 0.9119, 0.5415, 0.6458], ["B", 0.3275, 0.5688, 0.7541], ["B", 0.4973, 0.1554, 0.7132], ["O", 0.1897, 0.3167, 0.6045], ["B", 0.418, 0.1082, 0.6629], ["B", 0.8908, 0.0625, 0.9597], ["B", 0.346, 0.6961, 0.6292], ["B", 0.709, 0.7885, 0.741], ["B", 0.6322, 0.3821, 0.9374], ["O", 0.3278, 0.2001, 0.6025], ["O", 0.6235, 0.7105, 0.8406], ["O", 0.9182, 0.117, 0.643], ["B", 0.8098, 0.5691, 0.655], ["O", 0.7918, 0.4106, 0.8132], ["O", 0.4663, 0.7764, 0.8212], ["O", 0.4469, 0.5508, 0.6851], ["O", 0.1482, 0.3125, 0.6763], ["O", 0.5298, 0.139, 0.9723], ["O", 0.2194, 0.1624, 0.9236], ["B", 0.5337, 0.1279, 0.9444], ["O", 0.1833, 0.0651, 0.8368], ["O", 0.4991, 0.9984, 0.9357], ["O", 0.6164, 0.9804, 0.7573], ["O", 0.739, 0.3651, 0.8598], ["O", 0.7, 0.652, 0.8809], ["O", 0.2763, 0.2628, 0.6439], ["B", 0.9164, 0.7932, 0.6791], ["B", 0.3971, 0.2876, 0.7352], ["B", 0.1098, 0.1414, 0.9074], ["O", 0.1416, 0.0976, 0.6777], ["O", 0.8426, 0.5958, 0.8427], ["O", 0.0081, 0.5256, 0.9646], ["B", 0.1908, 0.2264, 0.6656], ["O", 0.4725, 0.7923, 0.9199], ["O", 0.1414, 0.7531, 0.7579], ["B", 0.7499, 0.0129, 0.7519], ["O", 0.6577, 0.8052, 0.9637], ["Si", 0.296, 0.8035, 0.7696], ["O", 0.3445, 0.6938, 0.7616], ["O", 0.2242, 0.2538, 0.8055], ["B", 0.6793, 0.2205, 0.8574], ["O", 0.0447, 0.2171, 0.9138], ["O", 0.5783, 0.2447, 0.9292], ["O", 0.8345, 0.6497, 0.6773], ["O", 0.5098, 0.5513, 0.9647], ["O", 0.6294, 0.4691, 0.9176], ["O", 0.7987, 0.2461, 0.6442], ["O", 0.9573, 0.7161, 0.8906], ["O", 0.7819, 0.9081, 0.7555], ["O", 0.6844, 0.5189, 0.6421], ["B", 0.0376, 0.2676, 0.6939], ["B", 0.1076, 0.3241, 0.932], ["B", 0.3917, 0.8484, 0.8226], ["O", 0.9087, 0.4017, 0.6068], ["B", 0.6751, 0.5542, 0.6159], ["O", 0.6669, 0.2535, 0.6055], ["B", 0.175, 0.7577, 0.6163], ["O", 0.7109, 0.9457, 0.826], ["O", 0.8107, 0.7034, 0.9265], ["O", 0.2821, 0.0081, 0.6593], ["B", 0.4878, 0.986, 0.8667], ["B", 0.799, 0.2643, 0.6163], ["O", 0.3593, 0.5581, 0.7279], ["O", 0.6043, 0.952, 0.8658], ["Si", 0.2174, 0.2989, 0.7747], ["O", 0.963, 0.5622, 0.7821], ["B", 0.8738, 0.1961, 0.6571], ["B", 0.773, 0.6277, 0.7612], ["B", 0.511, 0.7124, 0.907], ["B", 0.4905, 0.6623, 0.6686], ["B", 0.8283, 0.4974, 0.7915], ["B", 0.9408, 0.7498, 0.9163], ["O", 0.3298, 0.2185, 0.9658], ["O", 0.305, 0.2519, 0.7559], ["O", 0.9096, 0.7, 0.7527], ["O", 0.281, 0.4653, 0.773], ["B", 0.9548, 0.5233, 0.6218], ["O", 0.283, 0.6121, 0.965], ["Si", 0.0417, 0.0181, 0.8549], ["B", 0.5962, 0.8129, 0.8294], ["B", 0.5234, 0.0041, 0.7435], ["O", 0.3719, 0.6737, 0.6033]]}, "definitions": "The barrier for holes is the channel's valence edge less the insulator's, and that for electrons is the insulator's conduction edge less the channel's. By our own rule, the glass's valence edge passes over one filled level for every 20 anions, which in oxides usually puts it 0.2 to 0.7 eV under the highest, and with nitrogen can put it further. Its conduction edge passes over up to as many empty levels that are spread over fewer than ten atoms.", "run_times": ["r²SCAN and HSE06 on the channel's crystal (4 atoms): 11 s on 16 vCPUs (Intel Xeon).", "melt, quench and vibrations of the glass with PET-MAD, 6 runs (130 atoms): 2,673 to 3,858 s each on 4 vCPUs (AMD EPYC).", "r²SCAN relaxation of the glass in the DFT code, 6 runs (130 atoms): 301 to 851 s each on 16 vCPUs (AMD EPYC).", "levels of the glass in the DFT code, once with HSE06 and twice with dielectric-dependent PBE0, 6 runs (130 atoms): 257 to 444 s each on 16 vCPUs (AMD EPYC).", "melt and quench of the insulator on the channel with PET-MAD, 10 runs (312 atoms): 668 to 2,491 s each on 16 vCPUs (AMD EPYC, Intel Xeon).", "r²SCAN relaxation of the stack in the DFT code, 10 runs (402 atoms): 448 to 689 s each on 16 vCPUs (AMD EPYC, Intel Xeon)."]}